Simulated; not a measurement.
{"formula": "Pu4Cl5F4", "space_group": "I4/m", "property": "magnetic ground state among collinear orders", "method": {"name": "r²SCAN", "program": "dft", "known_error": "On compounds of Ce, Yb and the actinides in our tests, it told rightly whether a magnet has a net moment or is an antiferromagnet in 29 of 41, and gave moments to 30 of 43 that have no magnetic order."}, "notes": ["The moments are spins alone, and a site's is that within a sphere whose radius is about 0.4 of its atom's shortest bond.", "The values with spin–orbit coupling rest on a further run, with no atom moved and the spins started along c. All the others leave it out. A small change in an actinide's spin doesn't show that the coupling matters little.", "The polarisation is averaged over about 0.1 eV.", "A partly filled 5f shell has several states in r²SCAN, and a calculation can end in one that is up to 0.1 eV per atom above the lowest, with another gap and another ranking of the magnetic orders. In our tests, r²SCAN's volumes for metals with moments on plutonium ran from 6% too small to 10% too large.", "The moments on plutonium are the spins alone, without the orbital moment, which opposes the spin and is usually as large or larger. The real moments on plutonium, and their order, may be quite different, and in many such metals they vanish. With five 5f electrons plutonium's real moment is about 1 μB at most, and with six it is zero, so a larger spin here doesn't mean a larger real moment.", "Without a U, r²SCAN can turn an insulating oxide or halide with moments into a metal.", "r²SCAN can give a metal moments that are too large, or that the real one lacks, and can choose the wrong order."], "caution": "Some of these results are doubtful; see the notes after them.", "values": {"magnetic_order": "ferromagnetic", "kind_of_order_is_decided_in_this_method": false, "net_moment_μB_per_formula_unit": 23.0, "magnetisation_T": 1.05, "site_moments_μB": {"Pu": 4.98}, "spin_polarisation_at_fermi_level_percent": 100, "whole_band_gap_of_the_insulating_spin_eV": 5.63, "with_spin_orbit": {"sizes_of_spin_moments_μB": {"Pu": 4.81}, "net_spin_moment_μB_per_formula_unit": 22.45}, "without_it_on_the_same_k_points": {"sizes_of_spin_moments_μB": {"Pu": 4.98}, "net_spin_moment_μB_per_formula_unit": 23.0}, "list_of_orders_from_another_structure_or_filling": [{"order": "spins opposed in none of the Pu–Pu pairs at 4.13 Å, half at 4.23 Å, half at 4.31 Å, half at 5.97 Å and all at 6.09 Å", "energy_meV_per_magnetic_atom": -21}, {"order": "spins opposed in none of the Pu–Pu pairs at 4.13 Å, half at 4.23 Å, half at 4.31 Å, half at 5.97 Å and half at 6.09 Å", "energy_meV_per_magnetic_atom": -18.9}, {"order": "spins opposed in none of the Pu–Pu pairs at 4.13 Å, none at 4.23 Å, all at 4.31 Å, all at 5.97 Å and none at 6.09 Å", "energy_meV_per_magnetic_atom": -14.1}, {"order": "spins opposed in all of the Pu–Pu pairs at 4.13 Å, half at 4.23 Å, none at 4.31 Å, all at 5.97 Å and none at 6.09 Å", "energy_meV_per_magnetic_atom": -13.3}, {"order": "parallel spins", "energy_meV_per_magnetic_atom": 0}]}, "structure": {"cell": {"a": 11.104, "c": 4.145}, "sites": [["Pu", "8h", 0.0471, 0.2697, 0], ["Cl", "2a", 0, 0, 0], ["Cl", "8h", 0.295, 0.3655, 0], ["F", "8h", 0.1122, 0.5792, 0]], "relaxed_in": "r²SCAN", "starting_structure": "a calculated one from the Alexandria database"}, "ground_state": {"method": "r²SCAN", "program": "dft", "energy_above_hull_meV_per_atom": 0}, "notes_on_the_results": {"notes": ["By their coarse meshes of k-points, the list's energies can be several meV off.", "The magnetic order is undecided, since an order that lay near or below parallel spins in rougher runs has no final run on this structure. The values are for the lowest that has one. The pairs that Cl bridges at over 140° are Pu–Cl–Pu at 5.97 Å (158°) and 6.08 Å (180°).", "This is the lowest state found from ten collinear starts. The list's distances and energies, per Pu, are from rougher runs with fewer k-points, on the structure to which parallel spins first relaxed. With the two compared states relaxed and with the full k-points, the best other state (spins opposed in none of the pairs at 4.13 Å, half at 4.23 Å, half at 4.31 Å, half at 5.97 Å and half at 6.09 Å) lies 14.1 meV per Pu higher. The list leaves out further states, from −12.4 up.", "Parallel spins gain 20 meV per Pu by a distortion that changes the crystal's symmetry, to which an opposed order led. Much of that gain may come from another filling of the f orbitals, and not from the atoms' moves.", "A distortion to a lower symmetry strains the crystal by up to 1.0% and shifts atoms by up to 0.06 Å, which is averaged out in the structure that is given. Before that averaging, half of Pu has 3 F (1 at 2.43 and 2 at 2.49 Å) and half has 3 F (1 at 2.45 and 2 at 2.46 Å).", "Another order, which lay 6.0 meV per Pu below parallel spins in the rougher runs, has no final run on this state's structure. So their lead may be smaller.", "The list is from before parallel spins gained 20 meV per Pu, so its differences hold much of that gain, and aren't couplings of the spins.", "It is a half-metal, with its gap in the minority spin. DFT can miss strong correlation in the 5f bands of plutonium, so the real states at the Fermi level may be quite different."]}}